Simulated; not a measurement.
{"formula": "MgAu7", "space_group": "Fm-3m", "property": "optical response and colour of a metal", "method": {"name": "r²SCAN", "program": "dft", "known_error": "In our tests on 21 metals, its reflectance near 633 nm missed the measured one by 4 percentage points in the median, but by 19 to 28 in copper, TiN and AuAl₂, and in an earlier test by 38 in VN."}, "notes": ["The spectrum is that of independent particles, without local fields or spin–orbit coupling. The free electrons' damping isn't calculated, but taken as 0.1 eV. The transitions between bands are smeared by 0.1 eV, and their lifetimes, which would smooth peaks and dips, are left out.", "A reflectance is a flat surface's at normal incidence, and the colour is that of its mirror reflection in daylight. They and ε are means over polarisations. The film is free-standing and has that mean ε, and the sunlight is AM1.5G. The sphere is far smaller than the wavelength, and a value for a range is a mean over photon energy. The dip is the lowest clear local minimum from 390 to 750 nm, and its place is only rough.", "r²SCAN puts the filled d bands of Au too high, so any transitions from them begin too low, in a true metal by some tenths of an eV.", "The lowest plasmon is taken as the first energy at which ε₁ rises through zero with an ε₂ under 2, or under 5 if that zero is sharp."], "caution": "The crystal's structure or ground state is in some doubt; see the notes after the results.", "structure": {"cell": {"a": 8.235}, "sites": [["Mg", "4a", 0, 0, 0], ["Au", "4b", 0.5, 0.5, 0.5], ["Au", "24d", 0, 0.25, 0.25]], "relaxed_in": "r²SCAN", "starting_structure": "a calculated one from the Alexandria database"}, "values": {"unscreened_plasma_energy_of_free_electrons_eV": 7.8, "lowest_plasmon_eV": null, "interband_onset_eV": null, "reflectance_percent": {"450 nm": 46, "550 nm": 61, "633 nm": 87, "650 nm": 88}, "permittivity_at_633_nm": {"ε1": -12, "ε2": 3.3}, "dip_in_reflectance": {"wavelength_nm": 510, "reflectance_percent": 43}, "interband_ε2": {"0.5 eV": 61, "0.75 eV": 19, "1 eV": 10, "1.25 eV": 5.8, "1.5 eV": 3.9, "2 eV": 2.4, "3 eV": 8.9, "5 eV": 4.6}, "plasmonic_quality_−ε1/ε2_at_633_nm": 3.8, "colour_CIELAB": {"L*": 84, "a*": 17, "b*": 19, "C*": 25}, "sunlight_absorbed_by_an_opaque_piece_percent": 21, "daylight_through_a_10_nm_film_percent": 58, "absorption_of_a_small_sphere_in_water_um2_per_um3": {"400 to 700 nm": 30, "700 to 1350 nm": 1.2}, "mean_interband_ε2_from_800_to_2500_nm": 14}, "ground_state": {"method": "r²SCAN", "program": "dft", "energy_above_hull_meV_per_atom": 31, "magnetic_order": "none"}, "notes_on_the_results": {"notes": ["The mean ε₁ first rises through zero at 5.20 eV, but with an ε₂ of 4.5 that is too damped to count as a plasmon. With such a loss a zero counts only if its width is under a fifth of its energy, and this one's width is more than that energy. The mean ε has no plasmon up to 23 eV.", "Up to 8 eV, the mean ε₂ of the transitions between bands has a local peak of 9.0 at 3.0 eV. It is already over 1 at 0.3 eV, the lowest energy that is looked at, so no onset is given.", "Between 0.5 and 5 eV, a small sphere of it in water absorbs with its most prominent peak at 2.26 eV, where its cross-section for each volume is 58 μm² per μm³ and ε is −4.4 + 4.0i. By 5 eV that cross-section has risen further, to 77. The sphere's plasmon needs ε₁ near −3.5 and a small ε₂.", "The remaining notes are on the crystal's structure and ground state.", "Another structure of this formula, one built by analogy with a form of MnAu₇, in space group I4/mmm, lies 28 meV per atom below the crystal."]}, "run_times": {"this_property": ["r²SCAN single point with independent-particle optics (8 atoms, 432 k-points, 115 bands, k·p interpolation between the k-points): 35 s on 4 vCPUs (AMD EPYC)."]}}